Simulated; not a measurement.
{"formula": "Ce2O2Te", "space_group": "I4/mmm", "property": "surface energy and band edges", "of": {"face": "(1 0 1)", "termination": "Ce, with O at 0.33 Å beneath it as cut"}, "method": {"name": "r²SCAN on a slab", "program": "dft"}, "notes": ["The cut breaks 14.5 Ce–Te (3.57 Å) and 7.2 Ce–O (2.38 Å) bonds per nm², for the two new faces together.", "The slab is bare and stoichiometric. A learned potential (PET-OMat) chose its cut and starting positions, from which r²SCAN relaxed it, with its middle held.", "The values leave out spin–orbit coupling.", "The remaining notes are on the crystal's structure and ground state.", "r²SCAN leaves the 4f electron of trivalent Ce at the Fermi level, which can make an insulator a metal. A partly filled 4f shell has several states in r²SCAN, and a calculation can end in one that is up to 0.1 eV per atom above the lowest.", "Beside the open 4f shell of trivalent Ce, Eu or Yb, the gap in r²SCAN usually opens at the 4f levels, and was 4 to 8 times too narrow in our tests on five oxides.", "r²SCAN can choose the wrong magnetic order, or give one to a crystal that really has none."], "caution": "Some of these results are doubtful; see the notes after them.", "values": {"surface_energy_J_per_m2": null, "ionisation_energy_eV": null, "electron_affinity_eV": null}, "structure": {"cell": {"a": 4.079, "c": 12.968}, "sites": [["Ce", "4e", 0, 0, 0.3414], ["O", "4d", 0, 0.5, 0.25], ["Te", "2a", 0, 0, 0]], "relaxed_in": "r²SCAN", "starting_structure": "a measured one from the Crystallography Open Database", "slab": {"atoms": 30, "thickness_A": 23.4, "surface_cell": {"a": 4.08, "b": 7.08, "gamma": 106.8}}}, "ground_state": {"method": "r²SCAN", "program": "dft", "energy_above_hull_meV_per_atom": 0, "magnetic_order": "ferromagnetic", "kind_of_order_is_decided_in_this_method": false}, "notes_on_the_results": {"notes": ["Those differ slightly, which adds to the error of any difference between the runs, and can by itself fail a check.", "The slab, or the cell that it's set against, may not have kept the crystal's state of spins and orbitals. So its figures are unreliable, and none is given as a value.", "The remaining notes are on the crystal's structure and ground state.", "A distortion to a lower symmetry strains the crystal by up to 0.6% and shifts atoms by up to 0.03 Å, which is averaged out in the structure that is given."], "on_the_method": {"known_error": "None applies, since it gives no value."}}, "run_times": {"this_property": ["The learned potential PET-OMat, first guess at the structure, which DFT may not use (10 atoms): 8 s on 4 vCPUs (AMD EPYC).", "The learned potential PET-OMat, screening and relaxations of candidate slabs, 3 runs (at most 96 atoms): from 30 s (1 face) to 2.5 min (12 faces) on 16 vCPUs, summing to 3.6 min.", "r²SCAN relaxation in a fixed cell, 5 runs (spin-polarised, cell with vacuum): from 2.1 min (20 atoms, 18 k-points, 6 steps) to 26 min (60 atoms, 12 k-points, 14 steps) on 16 vCPUs (AMD EPYC), summing to 42 min.", "r²SCAN single point, 13 runs (spin-polarised): from 31 s (10 atoms, 140 k-points) to 6.2 min (60 atoms, 16 k-points, cell with vacuum) on 16 vCPUs, summing to 29 min.", "r²SCAN single point with band energies, 4 runs (spin-polarised, cell with vacuum): from 4.1 min (30 atoms, 28 k-points, bands at 32 k-points) to 11 min (60 atoms, 16 k-points, bands at 20 k-points) on 16 vCPUs, summing to 29 min.", "HSE06 single point with band energies (5 atoms, 64 k-points, bands at 2 k-points, spin-polarised): 5.3 min on 16 vCPUs (AMD EPYC).", "r²SCAN single point with band energies, 2 runs (5 atoms, bands at 1 k-point, spin-polarised): 36 s (64 k-points) and 86 s (243 k-points) on 4 vCPUs (AMD EPYC).", "HSE06 single point, with its SCF unconverged, 8 runs (spin-polarised, cell with vacuum): from 4.7 min (20 atoms, 16 k-points) to 30 min (40 atoms, 6 k-points) on 16 vCPUs, summing to 2.3 h.", "r²SCAN relaxation in a fixed cell, with its SCF unconverged, 2 runs (spin-polarised, cell with vacuum): 7.2 min (40 atoms, 9 k-points) and 11 min (30 atoms, 36 k-points) on 16 vCPUs (AMD EPYC).", "r²SCAN relaxation in a fixed cell, 2 runs (spin-polarised, cell with vacuum): 24 min (30 atoms, 36 k-points, 4 steps) and 26 min (40 atoms, 9 k-points, 6 steps) on 32 vCPUs (AMD EPYC).", "r²SCAN relaxation in a fixed cell (20 atoms, 36 k-points, spin-polarised, cell with vacuum, 5 steps): 9.5 min on 16 vCPUs (AMD EPYC).", "r²SCAN single point, with its SCF unconverged (40 atoms, 16 k-points, spin-polarised, cell with vacuum): 14 min on 16 vCPUs (Intel Xeon).", "r²SCAN single point (40 atoms, 16 k-points, spin-polarised, cell with vacuum): 30 min on 32 vCPUs (AMD EPYC).", "r²SCAN single point, 2 runs (spin-polarised, cell with vacuum): 4.2 min (20 atoms, 16 k-points) and 18 min (40 atoms, 4 k-points) on 16 vCPUs.", "Together these used 125 vCPU-hours.", "These runs were for 4 cuts of its faces together."]}}